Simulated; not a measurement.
{"formula": "HfGeTe4", "space_group": "Cmc2_1", "property": "one free layer's structure and bands, and the energy to peel it off the crystal", "method": {"name": "r²SCAN+rVV10, with HSE06 for the gap that is marked so", "program": "dft", "known_error": "In our tests its exfoliation energies lay within the wide scatter of measurements for three crystals and 35% under the one measurement for a fourth, the gaps of 11 monolayers were on average a fifth narrower than tunnelling spectra give on a substrate (which itself narrows them), and the ionisation energies of three dichalcogenides were within 0.15 eV of the usual values on a substrate, so that with the narrow gaps their affinities came out 0.4 to 0.6 eV too large, while wide-gap BN's ionisation energy was 1.5 eV too small. Those tests were all without HSE06."}, "notes": ["The layer's other figures leave out spin–orbit coupling.", "The shortest contact between the crystal's layers is Te–Te.", "The layer was relaxed with about 14 Å of vacuum between its images, keeping its symmetry, and wasn't tested for distortions or unstable vibrations. Its cell is converged to about 0.3% by its stress, with any steps made between relaxations in fixed cells.", "The space group and the ground state are the bulk crystal's, as are the sizes of the errors in the later notes, though their warnings about the method hold for the layer too.", "The remaining notes are on the crystal's structure and ground state.", "With spin–orbit coupling a gap in r²SCAN+rVV10 is usually too narrow, so it needn't be nearer the real one than the gap without."], "caution": "Some of these results are doubtful; see the notes after them.", "structure": {"free_layer": {"layer_group_in_its_standard_setting": "pm2_1n", "cell": {"a": 3.985, "b": 10.982, "gamma": 90.0}, "columns": ["element", "x", "y", "height_Å"], "atoms": [["Hf", 0.5, 0.5167, -1.563], ["Hf", 0.0, 0.0167, 1.563], ["Ge", 0.0, 0.2046, -0.368], ["Ge", 0.5, 0.7046, 0.368], ["Te", 0.0, 0.4834, -3.701], ["Te", 0.0, 0.7037, -2.428], ["Te", 0.5, 0.2414, -2.12], ["Te", 0.5, 0.9385, -0.422], ["Te", 0.0, 0.4385, 0.422], ["Te", 0.0, 0.7413, 2.12], ["Te", 0.5, 0.2037, 2.428], ["Te", 0.5, 0.9834, 3.701]], "relaxed_in": "r²SCAN+rVV10"}, "bulk_crystal": {"cell": {"a": 3.996, "b": 16.154, "c": 11.028}, "sites": [["Hf", "4a", 0, 0.1531, 0], ["Ge", "4a", 0, 0.2716, 0.1893], ["Te", "4a", 0, 0.1208, 0.7276], ["Te", "4a", 0, 0.2231, 0.4237], ["Te", "4a", 0, 0.3982, 0.6869], ["Te", "4a", 0, 0.4805, 0.4696]], "relaxed_in": "r²SCAN+rVV10", "starting_structure": "a measured one from the Crystallography Open Database"}}, "values": {"exfoliation_energy_meV_per_Å2": 22.8, "exfoliation_energy_meV_per_atom": 84, "layer_band_gap_eV": 1.01, "layer_gap_is_direct": true, "layer_valence_top_at": "Γ", "layer_conduction_bottom_at": "Γ", "layer_band_gap_hse06_eV": 1.33, "layer_band_gap_with_spin_orbit_eV": 0.84, "layer_ionisation_energy_eV": 4.94, "layer_electron_affinity_eV": 3.92, "layer_magnetic_order": "none", "layer_thickness_between_outermost_nuclei_Å": 7.4, "layer_strain_when_freed_percent": {"least": -0.4, "greatest": -0.3}, "layer_spacing_in_the_crystal_Å": 8.08, "shortest_contact_between_layers_Å": 3.68}, "ground_state": {"method": "r²SCAN+rVV10", "program": "dft", "energy_above_hull_meV_per_atom": 0, "magnetic_order": "none"}, "notes_on_the_results": {"notes": ["Where the edges lie is less sure than the gap, since other valleys may come close.", "In HSE06, by the DFT code, at the same positions and without spin–orbit coupling, the layer's gap is 1.33 eV, direct or nearly so. The crystal's gap in HSE06 is 0.78 eV.", "In the DFT code's r²SCAN+rVV10, the layer's gap is 0.84 eV with spin–orbit coupling and 1.01 eV without.", "The remaining notes are on the crystal's structure and ground state.", "In r²SCAN+rVV10, a gap as narrow as this crystal's is often half the real one, or less."]}, "run_times": {"this_property": ["r²SCAN+rVV10 single point, 8 runs (12 atoms): from 20 s (8 k-points, cell with vacuum) to 45 s (120 k-points) on 4 vCPUs (AMD EPYC), summing to 4.5 min.", "r²SCAN+rVV10 single point, 2 runs (12 atoms, 120 k-points): 13 to 19 s each on 16 vCPUs (AMD EPYC).", "r²SCAN+rVV10 relaxation in a fixed cell, 4 runs (12 atoms, 24 k-points, cell with vacuum): from 20 s (5 steps) to 23 s (6 steps) on 16 vCPUs (AMD EPYC), summing to 86 s.", "r²SCAN+rVV10 single point with band energies, 2 runs (12 atoms, bands at 32 k-points, cell with vacuum): 16 s (12 k-points) and 23 s (18 k-points) on 16 vCPUs (AMD EPYC).", "r²SCAN+rVV10 single point with band energies, 2 runs (12 atoms, cell with vacuum): 43 s (12 k-points, bands at 9 k-points) and 71 s (18 k-points, bands at 8 k-points) on 4 vCPUs.", "HSE06 single point with band energies, 2 runs (12 atoms): 44 s (6 k-points, bands at 3 k-points, cell with vacuum) and 54 s (81 k-points, bands at 4 k-points) on 32 vCPUs (AMD EPYC).", "r²SCAN+rVV10+SOC single point with band energies, 2 runs (12 atoms, 8 k-points, cell with vacuum): 54 s (with a search for the band edges over many further k-points) and 62 s (bands at 13 k-points) on 16 vCPUs (AMD EPYC).", "Together these used 2.5 vCPU-hours."]}}